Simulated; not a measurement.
{"material": "amorphous SiO₂/largely crystalline HfO₂ with an oxide layer of 75% Ge and 25% Gd", "family": "dipole layers between amorphous silica and largely crystalline hafnia", "design": {"dopant": "Gd", "codopant": "Ge", "share": 75}, "added_cations_1e14_per_cm2": {"Gd": 1.81, "Ge": 5.44}, "method": "Learned potentials made this structure. NEP89 quenched the two films, and PET-MAD relaxed them, and then, with every mass set to 25 u, melted the middle of the stack at 5000 K, held it at 3200 K for 4.5 ps, cooled it to 1400 K in 9 ps and then to 100 K, and relaxed it. r²SCAN in VASP at 420 eV (PAW, Γ point, dipole correction) then relaxed it for up to 12 steps, towards 0.12 eV/Å. Atoms tagged 0 stayed where the potentials put them, and those tagged 2 moved as one body. A threshold shift is the vacuum step of a blank, which is the same stack with a layer of HfO₂, less this stack's. The learned potential is poor for open 4f shells, so it melted Y in place of Gd, and only the DFT relaxation tells the two apart. There Gd is trivalent, with its 4f electrons held in the core, so their levels are left out of the gap. Our DFT code has no PAW file of Eu, Gd or Yb with 4f in the core, so VASP calculated these cells. The undoped ones are our DFT code's.", "check_against_measurements": "This method missed its check: for six elements, differences between mean shifts were 0.32 V off, where 0.25 was allowed and predicting no change gives 0.44. That supports a large change's direction, and not its size. The other quantities are unchecked. Measured with Gd alone, in other stacks: about −0.35 V from a cap of unknown dose, though +0.11 V without the gate's silicon overlayer (Caraveo-Frescas et al., Applied Physics Letters, 2012). No measured shift was compared for Ge.", "limits": "There is no silicon channel, gate metal or fixed charge, and the layer was put at the interface by hand. The potentials have no explicit long-range electrostatics. PET-MAD's energies favour large dipoles more than r²SCAN's do, so it probably exaggerates differences between layers. The slab's free faces can set its gap. The melt's height is fixed by an assumed volume for each oxide, which the added thickness mostly repeats.", "note": "This is one small glass. Its step scatters from glass to glass by 0.6 to 1.2 V, depending on the layer, so only the mean of many is a prediction. A state's shares are of its weight inside VASP's PAW spheres, and another division would give other shares.", "zero_of_the_shifts": "The blank only adds HfO₂ to HfO₂, which should shift nothing, yet its vacuum step lies 0.26 ± 0.05 V from that of the stack with no layer, for an unknown cause. So the zero of these shifts is unsure by about that much, and those from the blank were mostly more negative than the measured ones. This layer's mean shift is negative from the blank and positive from the stack with no layer, so the calculation doesn't show which way it moves a threshold.", "threshold_shift_of_all_cells_V": {"mean": -0.176, "standard_error": 0.08, "cells": 125, "mean_from_the_stack_with_no_layer": 0.092}, "r2SCAN": {"vacuum_step_hafnia_less_silica_eV": -1.411, "slab_gap_eV": 3.993, "highest_filled_state_shares": {"O": 0.92, "Si": 0.0, "Hf": 0.07, "Gd": 0.0, "Ge": 0.0}, "lowest_empty_state_shares": {"O": 0.46, "Si": 0.02, "Hf": 0.13, "Gd": 0.08, "Ge": 0.32}, "threshold_shift_V": -0.004, "largest_force_left_eV_per_angstrom": 0.178, "dopants": {"Gd": {"effective_coordination_number": 4.23, "oxygen_bond_angstrom": 2.214, "share_of_its_oxygens_on_Si": 0.5, "share_of_its_oxygens_on_Hf": 0.3}, "Ge": {"effective_coordination_number": 3.94, "oxygen_bond_angstrom": 1.759, "share_of_its_oxygens_on_Si": 0.22, "share_of_its_oxygens_on_Hf": 0.39}}, "Si_O_Si_bridges": 43, "oxygens_on_one_Si": 10, "O_O_bonds": 0}, "structure_from_the_learned_potentials": {"cell_angstrom": [10.5, 10.5, 29.0], "elements": "O O O O O Si Si O Si Si Si O Si Si O O O Si O Si Si O O Si Si Si O O O O O Si O O O O O O O O Si O O O Si O O O O O O O O Si O O O Si Si O Si Si Si O Si O Si O O O O O Hf O O O Hf O Hf O O O O O O O Hf O O O Hf Hf O O O O Hf O O O O O O Hf Hf O Hf O Hf O O Hf O O Hf Hf O O Hf O Hf O Hf O Hf O Hf O O Hf O Hf O O Hf O O O O O O O Hf Hf Gd O O Ge O Gd Ge O O O Ge O O O O O O Ge O Ge O Ge O", "tags": "10101100000011110010110100110001001100111010000101011100101101001011011021122222121211221221222121211111111222211122211221121112221212122121121111111111111111111111111", "positions_angstrom": [[9.37, 7.595, 10.349], [6.463, 9.793, 5.16], [8.256, 5.936, 12.077], [7.145, 3.904, 5.54], [6.003, 4.4, 12.432], [9.21, 0.9, 8.855], [5.062, 9.721, 5.998], [4.737, 3.018, 6.084], [2.286, 0.317, 6.077], [1.471, 7.931, 7.346], [6.609, 5.971, 8.433], [3.157, 4.156, 7.814], [2.11, 6.207, 11.428], [9.481, 6.104, 11.031], [1.089, 8.22, 8.957], [2.7, 5.539, 12.804], [5.326, 6.929, 8.058], [5.747, 4.28, 6.275], [3.635, 0.669, 10.719], [3.699, 2.698, 7.273], [0.001, 8.761, 10.05], [5.3, 2.691, 10.749], [3.79, 0.089, 5.441], [5.574, 2.828, 12.332], [8.681, 3.822, 6.108], [6.807, 9.943, 8.427], [9.688, 10.079, 9.647], [6.805, 1.956, 12.94], [4.597, 8.189, 5.888], [6.177, 4.528, 7.826], [0.676, 4.201, 8.452], [4.001, 2.082, 10.001], [8.748, 3.639, 7.728], [8.982, 10.395, 5.22], [0.486, 6.092, 11.651], [6.669, 5.75, 10.04], [1.889, 9.407, 6.789], [8.011, 6.479, 7.712], [9.699, 2.24, 9.649], [7.597, 0.872, 8.729], [2.178, 4.23, 9.094], [4.516, 2.015, 8.492], [8.292, 1.575, 15.175], [9.978, 0.842, 7.436], [9.97, 1.032, 5.821], [5.452, 10.163, 7.537], [8.366, 7.775, 5.397], [2.613, 2.966, 10.038], [2.732, 6.909, 7.094], [0.611, 9.208, 11.509], [0.962, 0.732, 5.213], [1.559, 7.717, 17.174], [2.651, 10.178, 12.961], [1.866, 8.816, 12.446], [9.45, 2.54, 5.461], [2.49, 1.681, 6.951], [6.619, 4.073, 18.161], [7.912, 9.303, 5.738], [3.952, 0.484, 12.307], [6.6, 9.194, 9.805], [9.066, 6.73, 6.452], [6.64, 5.728, 11.691], [4.341, 6.862, 6.748], [4.889, 5.607, 5.844], [3.111, 7.71, 16.653], [9.337, 5.275, 5.77], [9.725, 3.721, 8.99], [5.236, 10.116, 12.623], [0.046, 7.358, 6.782], [2.473, 5.538, 10.016], [9.307, 4.852, 10.041], [7.828, 9.237, 7.372], [9.614, 9.401, 22.3], [8.65, 9.398, 20.281], [10.039, 4.154, 18.646], [0.227, 0.652, 22.021], [6.945, 7.651, 23.392], [5.794, 2.401, 23.831], [4.355, 2.4, 22.311], [2.986, 9.393, 23.773], [9.71, 0.367, 18.483], [0.542, 5.902, 23.837], [3.746, 9.195, 16.43], [5.795, 5.905, 23.831], [1.674, 9.374, 19.447], [9.474, 2.317, 20.192], [6.946, 4.152, 23.397], [2.985, 5.896, 23.785], [4.152, 9.437, 20.01], [0.227, 4.15, 22.024], [9.611, 2.402, 22.303], [2.868, 7.747, 19.781], [2.949, 0.65, 21.826], [5.474, 4.15, 22.015], [2.986, 2.392, 23.79], [1.715, 2.449, 19.553], [9.613, 5.902, 22.3], [9.806, 9.412, 15.97], [0.542, 2.399, 23.84], [4.141, 2.316, 20.193], [6.486, 0.468, 18.635], [5.472, 1.0, 15.407], [8.088, 4.429, 15.457], [5.529, 2.425, 18.723], [0.125, 6.036, 18.376], [10.485, 2.911, 16.276], [0.368, 9.444, 17.665], [5.476, 7.648, 22.005], [4.357, 5.898, 22.31], [2.952, 7.638, 21.825], [8.233, 2.405, 23.769], [8.156, 7.522, 19.687], [3.935, 7.292, 18.016], [4.12, 5.937, 20.186], [1.694, 7.647, 23.41], [1.692, 4.146, 23.416], [8.202, 4.151, 21.812], [8.434, 2.447, 17.822], [5.532, 5.8, 18.531], [8.202, 0.656, 21.812], [6.943, 0.652, 23.394], [9.455, 5.944, 20.183], [2.83, 0.634, 19.521], [8.233, 9.402, 23.761], [2.741, 4.271, 19.636], [4.206, 4.104, 18.344], [8.144, 0.763, 19.743], [2.95, 4.139, 21.832], [0.543, 9.399, 23.838], [4.359, 9.398, 22.303], [8.561, 6.091, 17.702], [1.694, 0.648, 23.412], [6.923, 9.258, 16.52], [0.23, 7.652, 22.016], [8.162, 4.119, 19.586], [5.794, 9.401, 23.824], [8.234, 5.905, 23.764], [1.635, 6.089, 19.738], [8.204, 7.649, 21.809], [6.343, 7.948, 18.852], [6.944, 5.772, 19.97], [5.472, 0.652, 22.009], [0.083, 2.189, 18.353], [5.505, 9.426, 17.828], [3.362, 0.928, 15.885], [7.636, 9.826, 13.956], [1.7, 4.742, 17.591], [2.072, 6.361, 14.223], [3.303, 6.686, 15.421], [6.76, 8.89, 11.876], [8.642, 2.945, 16.159], [2.676, 2.908, 15.54], [6.012, 6.221, 16.592], [2.662, 7.748, 11.496], [7.668, 5.996, 16.183], [5.904, 7.032, 12.214], [0.9, 5.293, 14.979], [6.92, 2.487, 20.135], [4.153, 0.898, 17.973], [8.238, 7.222, 15.039], [4.2, 2.023, 12.935], [1.455, 3.976, 16.022], [1.573, 0.713, 17.559], [8.234, 8.938, 15.429], [9.893, 7.965, 18.592], [6.853, 0.934, 14.376], [1.452, 7.968, 13.794]]}, "structure_after_r2SCAN": {"cell_angstrom": [10.5, 10.5, 29.0], "elements": "O O O O O Si Si O Si Si Si O Si Si O O O Si O Si Si O O Si Si Si O O O O O Si O O O O O O O O Si O O O Si O O O O O O O O Si O O O Si Si O Si Si Si O Si O Si O O O O O Hf O O O Hf O Hf O O O O O O O Hf O O O Hf Hf O O O O Hf O O O O O O Hf Hf O Hf O Hf O O Hf O O Hf Hf O O Hf O Hf O Hf O Hf O Hf O O Hf O Hf O O Hf O O O O O O O Hf Hf Gd O O Ge O Gd Ge O O O Ge O O O O O O Ge O Ge O Ge O", "tags": "10101100000011110010110100110001001100111010000101011100101101001011011021122222121211221221222121211111111222211122211221121112221212122121121111111111111111111111111", "positions_angstrom": [[9.44, 7.664, 10.454], [6.463, 9.793, 5.16], [8.337, 5.965, 12.083], [7.145, 3.904, 5.54], [6.132, 4.449, 12.475], [9.203, 0.92, 8.853], [5.062, 9.721, 5.998], [4.737, 3.018, 6.084], [2.286, 0.317, 6.077], [1.471, 7.931, 7.346], [6.609, 5.971, 8.433], [3.157, 4.156, 7.814], [2.193, 6.251, 11.368], [9.57, 6.13, 11.055], [1.091, 8.234, 8.948], [2.908, 5.644, 12.712], [5.326, 6.929, 8.058], [5.747, 4.28, 6.275], [3.888, 0.696, 10.685], [3.699, 2.698, 7.273], [0.052, 8.825, 10.057], [5.256, 2.904, 10.722], [3.79, 0.089, 5.441], [5.797, 2.88, 12.236], [8.681, 3.822, 6.108], [6.807, 9.943, 8.427], [9.675, 10.102, 9.658], [7.152, 2.031, 12.514], [4.597, 8.189, 5.888], [6.177, 4.528, 7.826], [0.676, 4.201, 8.452], [4.033, 2.149, 9.997], [8.748, 3.639, 7.728], [8.982, 10.395, 5.22], [0.583, 6.099, 11.644], [6.712, 5.75, 10.038], [1.889, 9.407, 6.789], [8.011, 6.479, 7.712], [9.687, 2.262, 9.652], [7.591, 0.886, 8.707], [2.175, 4.217, 9.087], [4.516, 2.015, 8.492], [9.179, 2.155, 14.486], [9.978, 0.842, 7.436], [9.97, 1.032, 5.821], [5.452, 10.163, 7.537], [8.366, 7.775, 5.397], [2.592, 2.938, 10.029], [2.732, 6.909, 7.094], [0.743, 9.33, 11.456], [0.962, 0.732, 5.213], [2.462, 8.127, 16.809], [2.929, 10.197, 12.822], [2.044, 8.917, 12.318], [9.45, 2.54, 5.461], [2.49, 1.681, 6.951], [7.571, 4.428, 17.776], [7.912, 9.303, 5.738], [4.28, 0.416, 12.229], [6.658, 9.18, 9.803], [9.066, 6.73, 6.452], [6.719, 5.775, 11.693], [4.341, 6.862, 6.748], [4.889, 5.607, 5.844], [4.001, 8.108, 16.261], [9.337, 5.275, 5.77], [9.72, 3.744, 8.995], [5.549, 10.06, 12.576], [0.046, 7.358, 6.782], [2.506, 5.53, 9.972], [9.353, 4.91, 10.028], [7.828, 9.237, 7.372], [10.526, 9.758, 21.881], [9.399, 9.748, 19.842], [10.59, 4.51, 17.946], [1.139, 1.008, 21.602], [7.857, 8.008, 22.972], [6.706, 2.758, 23.411], [5.267, 2.756, 21.892], [3.898, 9.75, 23.354], [10.744, 0.729, 18.334], [1.454, 6.259, 23.417], [4.666, 9.577, 16.078], [6.707, 6.262, 23.411], [2.607, 9.74, 19.096], [10.339, 2.77, 19.784], [7.858, 4.509, 22.977], [3.897, 6.253, 23.365], [5.059, 9.762, 19.573], [1.139, 4.507, 21.605], [10.523, 2.759, 21.884], [3.71, 8.064, 19.369], [3.861, 1.007, 21.406], [6.386, 4.506, 21.596], [3.898, 2.749, 23.37], [2.565, 2.781, 19.253], [10.525, 6.259, 21.88], [10.523, 9.79, 15.783], [1.454, 2.756, 23.421], [5.039, 2.697, 19.777], [7.305, 0.773, 18.382], [6.448, 1.612, 15.248], [9.073, 4.821, 15.19], [6.444, 2.764, 18.294], [0.955, 6.332, 17.986], [11.363, 3.074, 15.892], [1.252, 9.796, 17.374], [6.388, 8.005, 21.586], [5.269, 6.254, 21.891], [3.864, 7.994, 21.406], [9.145, 2.762, 23.349], [9.048, 7.874, 19.255], [4.813, 7.629, 17.615], [5.013, 6.293, 19.783], [2.606, 8.004, 22.991], [2.604, 4.503, 22.997], [9.114, 4.508, 21.392], [9.241, 2.458, 17.332], [6.435, 6.158, 18.143], [9.114, 1.012, 21.392], [7.855, 1.009, 22.975], [10.354, 6.22, 19.753], [3.7, 1.012, 19.126], [9.145, 9.759, 23.342], [3.685, 4.578, 19.261], [5.14, 4.46, 17.954], [9.017, 1.125, 19.329], [3.862, 4.496, 21.413], [1.455, 9.756, 23.418], [5.271, 9.755, 21.883], [9.449, 6.794, 17.258], [2.606, 1.004, 22.993], [7.674, 9.621, 16.233], [1.142, 8.009, 21.597], [8.989, 4.468, 19.265], [6.706, 9.758, 23.405], [9.146, 6.262, 23.344], [2.528, 6.412, 19.295], [9.116, 8.006, 21.39], [7.21, 8.246, 18.49], [7.844, 6.131, 19.592], [6.384, 1.008, 21.59], [0.964, 2.568, 18.023], [6.295, 9.76, 17.6], [4.284, 1.328, 15.471], [8.319, 10.198, 13.684], [2.5, 4.771, 17.45], [2.604, 6.664, 14.12], [4.064, 7.117, 14.978], [7.149, 8.864, 11.856], [9.518, 3.25, 15.799], [3.571, 3.353, 15.159], [6.858, 6.528, 16.201], [2.734, 7.797, 11.338], [8.529, 6.386, 15.8], [6.02, 7.103, 12.192], [1.568, 5.712, 15.175], [7.787, 2.838, 19.739], [5.028, 1.281, 17.61], [8.967, 7.63, 14.593], [4.566, 1.923, 12.968], [2.266, 4.202, 15.787], [2.464, 1.081, 17.22], [8.979, 9.311, 15.147], [10.931, 8.3, 18.392], [7.683, 1.359, 14.065], [1.699, 8.108, 13.698]]}, "run_times": ["melt and quench of 2 cells with the learned potential PET-MAD, 64 runs (167 atoms): 2,115 to 6,260 s each on 4 vCPUs (AMD EPYC, Intel Xeon).", "r²SCAN relaxation in VASP, 127 runs (167 atoms): 898 to 16,058 s each on 16 vCPUs (AMD EPYC, Intel Xeon).", "HSE06 single point in VASP, 4 runs (167 atoms): 1,691 to 2,529 s each on 16 vCPUs (AMD EPYC).", "r²SCAN relaxation in VASP, with no result as it passed its time limit: 24,004 s on 16 vCPUs (AMD EPYC)."]}